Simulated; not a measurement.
{"formula": "Li3HoSb2", "space_group": "P-3m1", "property": "a calculation that gave no result", "of": {"calculation": "the Boltzmann equation for a metal", "settings": {"spin-orbit": false, "functional": "r2SCAN"}}, "method": {"name": "An attempt at harmonic phonons and their coupling to the electrons by linear response in r²SCAN, without spin–orbit coupling, and then at the Boltzmann equation", "program": "our DFT code"}, "notes": ["The remaining notes are on the crystal's structure and ground state.", "Ho is calculated as trivalent, with its 4f electrons held in the core, so their moment and levels are left out. Its PAW file is pslibrary's, regenerated with an added f projector that was set by agreement with VASP.", "The ground state's values with spin–orbit coupling are our DFT code's without it, plus the changes that VASP finds in r²SCAN, since our DFT code can't add it with our PAW files that hold 4f electrons in the core."], "caution": "The crystal's structure or ground state is in some doubt; see the notes after the results.", "structure": {"cell": {"a": 4.519, "c": 7.15}, "sites": [["Li", "1a", 0, 0, 0], ["Li", "2d", "1/3", "2/3", 0.1478], ["Ho", "1b", 0, 0, 0.5], ["Sb", "2d", "1/3", "2/3", 0.7469]], "relaxed_in": "r²SCAN", "starting_structure": "a calculated one from the Materials Project"}, "ground_state": {"method": "r²SCAN", "program": "our DFT code", "energy_above_hull_meV_per_atom": 0, "magnetic_order_without_4f_moments": "none"}, "notes_on_the_results": {"notes": ["No value is given. The calculation couldn't be completed. There were 2 runs, in which the phonons' mesh, the k-points and the Fermi surface's mesh stood for supercells of the following widths. At 14, 27 and 81 Å, the run couldn't be completed. At 17, 34 and 103 Å, the same happened.", "The remaining notes are on the crystal's structure and ground state.", "The ground state's bands, in r²SCAN, touch or overlap only slightly, and that functional can close a real gap."]}, "run_times": {"this_calculation": ["Our DFT code, r²SCAN single point, 3 runs (6 atoms): from 9 s (100 k-points) to 15 s (384 k-points) on 4 vCPUs (Intel Xeon), summing to 36 s.", "Our DFT code, r²SCAN relaxation (6 atoms, 196 k-points, 2 steps): 13 s on 4 vCPUs (Intel Xeon).", "Our DFT code, r²SCAN DFPT electron–phonon coupling with its ground state, Boltzmann resistivity and Eliashberg equations, stopped by an error (6 atoms, 144 k-points, 18-point q-mesh): 42 min on 16 vCPUs (Intel Xeon).", "Our DFT code, r²SCAN DFPT electron–phonon coupling with its ground state, Boltzmann resistivity and Eliashberg equations, stopped by an error (6 atoms, 288 k-points, 36-point q-mesh): 22 min on 60 vCPUs (AMD EPYC).", "Together these used 34 vCPU-hours."]}}